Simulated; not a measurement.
{"formula": "CaMnO2", "space_group": "P4/mmm", "property": "refractive index and optical absorption", "method": {"name": "r²SCAN+U by independent particles, moved to HSE06's gap, without excitons, local fields, phonons or spin–orbit coupling", "program": "dft", "known_error": "We have no test on magnets, and in our tests on 54 other crystals with direct gaps over 1.2 eV, it missed the refractive index measured below the gap by 3% on average."}, "notes": ["In a magnet one shift for all transitions is crude, and those within an ion's own shell, which colour many such crystals, are missing.", "The onsets share the error of HSE06's gap. In our tests on eight chalcogenides of divalent manganese, HSE06 missed the measured gap by 0.3 eV on average, and was about 1 eV too narrow in the one oxide.", "The remaining notes are on the crystal's structure and ground state.", "In our tests on oxides of divalent Mn or Ni, the gap in r²SCAN with a U was mostly too narrow, by up to 1.8 eV.", "r²SCAN+U can choose the wrong magnetic order, or give one to a crystal that really has none."], "caution": "Some of these results are doubtful; see the notes after them.", "structure": {"cell": {"a": 3.274, "c": 4.606}, "sites": [["Ca", "1a", 0, 0, 0], ["Mn", "1d", 0.5, 0.5, 0.5], ["O", "1b", 0, 0, 0.5], ["O", "1c", 0.5, 0.5, 0]], "relaxed_in": "r²SCAN+U (U = 1.7 eV on Mn)", "starting_structure": "a calculated one from the Materials Project"}, "values": {"refractive_index_at_long_wavelengths": 1.96, "electronic_permittivity": 3.86, "refractive_index_at_589_nm": 2.01, "birefringence_at_long_wavelengths": 0.006, "birefringence_at_589_nm": 0.007, "abbe_number": 30, "onset_of_direct_absorption_at_1_per_μm_eV": 4.29, "onset_above_band_gap_eV": 0.57, "onset_of_direct_absorption_at_10_per_μm_eV": 5.0, "direct_absorption_at_589_nm_per_μm": 0, "efficiency_of_an_ideal_solar_cell_0.5_μm_thick_by_direct_absorption_percent": 0.0}, "ground_state": {"method": "r²SCAN+U", "program": "dft", "energy_above_hull_meV_per_atom": 42, "magnetic_order": "antiferromagnetic"}, "notes_on_the_results": {"notes": ["Every transition is moved up by 0.82 eV, which makes the least direct gap 3.95 eV, as in HSE06. The band gap in HSE06 is 3.72 eV, and without phonons nothing is absorbed between the two.", "The transition across r²SCAN+U's least direct gap is forbidden or nearly so: its Kane energy 2|p|²/m is under 0.01 eV. The first transition at that point whose mean Kane energy is 1 eV or more lies 0.71 eV higher.", "Direct absorption that is under 1 per μm, but can still matter in a thick piece, begins at the least direct gap of 3.95 eV.", "The polarisations' onsets lie close together: their spread, from where one reaches 1 per μm to where all do, is 0.01 eV.", "Up to 11 eV, the mean ε₂, smoothed by 0.1 eV, has peaks of 8.2 at 6.8 eV and 3.5 at 9.4 eV.", "The order of its spins splits polarisations that the given structure makes alike, so the spread of the onsets is unsure, and the birefringence may owe something to that order.", "The remaining notes are on the crystal's structure and ground state.", "Another structure of this formula, one from the Materials Project in space group Pmmn, lies 23 meV per atom below the crystal."]}, "run_times": {"this_property": ["HSE06 single point with band energies (8 atoms, 105 k-points, bands at 6 k-points, spin-polarised): 20 s on 16 vCPUs (Intel Xeon).", "r²SCAN+U single point with independent-particle optics (8 atoms, 384 k-points, 192-point k-mesh for the optics, 80 bands, k·p interpolation between the k-points, spin-polarised): 2.5 min on 4 vCPUs (Intel Xeon).", "r²SCAN+U single point with independent-particle optics (8 atoms, 384 k-points, 1 k-point for the optics, 33 empty bands, spin-polarised): 72 s on 4 vCPUs (Intel Xeon).", "Together these used 20 vCPU-minutes."]}}